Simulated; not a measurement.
{"formula": "MgZrMo", "space_group": "P4/nmm", "property": "optical response and colour of a metal", "method": {"name": "r²SCAN", "program": "dft", "known_error": "In our tests on 21 metals, its reflectance near 633 nm missed the measured one by 4 percentage points in the median, but by 19 to 28 in copper, TiN and AuAl₂, and in an earlier test by 38 in VN."}, "notes": ["The spectrum is that of independent particles, without local fields or spin–orbit coupling. The free electrons' damping isn't calculated, but taken as 0.1 eV. The transitions between bands are smeared by 0.1 eV, and their lifetimes, which would smooth peaks and dips, are left out.", "A reflectance is a flat surface's at normal incidence, and the colour is that of its mirror reflection in daylight. They and ε are means over polarisations. The film is free-standing and has that mean ε, and the sunlight is AM1.5G. The sphere is far smaller than the wavelength, and a value for a range is a mean over photon energy. The dip is the lowest clear local minimum from 390 to 750 nm, and its place is only rough.", "The lowest plasmon is taken as the first energy at which ε₁ rises through zero with an ε₂ under 2, or under 5 if that zero is sharp. The strongest peak of energy loss can lie far higher. Over 8 eV ε₁ often grazes zero, so the plasmon can be many eV wide, and another zero could have counted. Its energy hasn't been tested against measurement."], "values": {"unscreened_plasma_energy_of_free_electrons_eV": 4.59, "least_unscreened_plasma_energy_over_polarisations_eV": 2.71, "polarisation_of_plasmon_and_onset": "across c", "lowest_plasmon_eV": 11.89, "interband_onset_eV": null, "reflectance_percent": {"450 nm": 59, "550 nm": 58, "633 nm": 55, "650 nm": 55}, "permittivity_at_633_nm": {"ε1": 0.9, "ε2": 23}, "dip_in_reflectance": {"wavelength_nm": 670, "reflectance_percent": 55}, "interband_ε2": {"0.5 eV": 71, "0.75 eV": 51, "1 eV": 48, "1.25 eV": 43, "1.5 eV": 26, "2 eV": 23, "3 eV": 19, "5 eV": 7.9}, "colour_CIELAB": {"L*": 80, "a*": -1, "b*": -1, "C*": 2}, "sunlight_absorbed_by_an_opaque_piece_percent": 36, "daylight_through_a_10_nm_film_percent": 18, "width_of_hyperbolic_range_eV": 0.0, "absorption_of_a_small_sphere_in_water_um2_per_um3": {"400 to 700 nm": 12, "700 to 1350 nm": 4.5}, "mean_interband_ε2_from_800_to_2500_nm": 45}, "structure": {"origin_choice": 2, "cell": {"a": 3.185, "c": 11.99}, "sites": [["Mg", "2c", 0.25, 0.25, 0.0896], ["Zr", "2c", 0.25, 0.25, 0.7152], ["Mo", "2c", 0.25, 0.25, 0.4403]], "relaxed_in": "r²SCAN", "starting_structure": "a calculated one from the Alexandria database"}, "ground_state": {"method": "r²SCAN", "program": "dft", "energy_above_hull_meV_per_atom": 82, "magnetic_order": "none"}, "notes_on_the_results": {"notes": ["The free electrons' plasma energy is 4.59 eV (5.3 across c and 2.7 along c). The plasmon is given for light polarised across c, where the crystal conducts best. That polarisation's ε₁ first rises through zero at 1.80 eV, but with an ε₂ of 20 that is too damped to count as a plasmon. The lowest zero that is sharp, or has little loss, is the plasmon at 11.89 eV.", "For light polarised across c, the ε₂ of the transitions between bands is already over 1 at 0.3 eV, the lowest energy that is looked at, so no onset is given. A clear window, in which it stays under 1 just above the plasmon, is looked for only where the plasmon lies under 5 eV.", "At 633 nm, by axis, ε is 1.6 + 24i across c and −0.46 + 21i along c.", "The absorption of a small sphere of it in water has no strong, clear peak between 0.5 and 5 eV, but rises to 59 μm² per μm³ by 5 eV. The sphere's plasmon needs ε₁ near −3.5 and a small ε₂.", "From 0.31 eV to 1.18 eV, ε₁ is negative for one polarisation and positive for another, and that is the widest of several such stretches. But to count as hyperbolic it has to be larger in size than ε₂ in both, and no such range is 0.05 eV wide. Within that stretch it comes nearest at 0.58 eV, where ε is −84 + 69i across c and 36 + 66i along c."]}, "run_times": {"this_property": ["r²SCAN single point with independent-particle optics (6 atoms, 484 k-points, 242-point k-mesh for the optics, 94 bands, k·p interpolation between the k-points): 48 s on 4 vCPUs (AMD EPYC)."]}}